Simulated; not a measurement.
{"formula": "K3LiHg2F9", "space_group": "P-3m1", "property": "band gap", "method": {"name": "HSE06, without phonons or spin–orbit coupling", "program": "dft", "known_error": "In our tests HSE06 and r²SCAN disagreed on which magnets are half-metals, as on Co₂MnSi and Co₂FeSi, and we have no test of one spin's gap against measurement."}, "notes": ["HSE06 exaggerates a metal's splitting of the spins, and can make a half-metal of one that really has no such gap, or no moments.", "The calculation keeps the crystal's symmetry, so it could miss a gap that needs orbitals or charges to order, or atoms to pair.", "The remaining notes are on the crystal's structure and ground state.", "Without a U, r²SCAN can turn an insulating oxide or halide with moments into a metal.", "r²SCAN can give a metal moments that are too large, or that the real one lacks, and can choose the wrong order."], "caution": "The crystal's structure or ground state is in some doubt; see the notes after the results.", "values": {"band_gap_eV": 0.0, "gap_of_one_spin_eV": 4.37, "sizes_of_the_largest_moments_within_atomic_spheres_μB": {"Hg": 0.17, "F": 0.12}}, "structure": {"cell": {"a": 6.004, "c": 7.485}, "sites": [["K", "1a", 0, 0, 0], ["K", "2d", "1/3", "2/3", 0.3543], ["Li", "1b", 0, 0, 0.5], ["Hg", "2d", "1/3", "2/3", 0.8144], ["F", "3e", 0.5, 0, 0], ["F", "6i", 0.1575, 0.8425, 0.6571]], "relaxed_in": "r²SCAN", "starting_structure": "a calculated one from the Alexandria database"}, "ground_state": {"method": "r²SCAN", "program": "dft", "energy_above_hull_meV_per_atom": 29, "band_gap_eV": 0.0, "band_gap_with_spin_orbit_eV": 0.0, "magnetic_order": "ferromagnetic", "kind_of_order_is_decided_in_this_method": false}, "notes_on_the_results": {"notes": ["It is a half-metal in HSE06: the majority spin has a gap of 4.37 eV, with the Fermi level about 0.7 eV above the gap's lower edge.", "In r²SCAN it is a half-metal too.", "The remaining notes are on the crystal's structure and ground state.", "The magnetic order is undecided, since the lowest states are too close to rank with confidence.", "The Hg ions lie on a symmetry axis and, by a rough count from the net moment, may have their d level partly filled, and no run started from a Jahn–Teller distortion that alternates from ion to ion. So r²SCAN could have missed a gap that needs such a distortion, or an order of the orbitals or charges.", "The ground state's Fermi level lies about 0.3 eV below a gap of about 2.6 eV, with 1 hole between them for every 15 atoms."]}, "run_times": {"this_property": ["HSE06 single point with band energies (15 atoms, 100 k-points, bands at 5 k-points, spin-polarised): 73 s on 16 vCPUs (Intel Xeon)."]}}